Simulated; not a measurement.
{"formula": "LiSrAlF6", "space_group": "P2_1/c", "property": "orbital make-up of the electronic states", "method": {"name": "r²SCAN, with Löwdin's projections of the states", "program": "our DFT code", "known_error": "In our tests on 61 crystals, our DFT code and VASP agreed within 0.05 eV on a centre and 1 point on a share nine times in ten, but another choice of orbitals often changes a share by 10 to 60% of itself, and typically moves a centre by 0.1 eV, or by 0.3 for an early metal's d and 0.7 for a metal's p."}, "notes": ["Our DFT code projects the states on free atoms' orbitals, made orthogonal by Löwdin's method, and our own script averages over energy, so counts and shares are approximate.", "A shell's centre is the mean energy of the middle 80% of its filled states, over all its element's atoms, and its marks are the means around their 10% and 90% points. Its count includes its share of the bonds, so a formally empty shell has one too.", "What a shell has below the lowest energy that is counted, as in the 2s bands of N, O and F, is left out, so its count can be short.", "Energies are from the valence-band top, and states are counted down to −12 eV. A shell may have gaps between its marks, so its centre is a mean and needn't be a level. Weight in a distant band can pull a mark far out, and the centre too.", "The shares of the highest filled and the lowest empty state are means over any states that are degenerate with them. Those within 0.3 eV can differ, since a flatter band nearby can outweigh that state.", "The empty d shell of Sr is projected on for the shares, and not for the counts.", "The d shell of Sr is wide enough to take in part of the neighbours' states, so its weight in the filled states can be too high.", "The remaining notes are on the crystal's structure and ground state.", "The gap of a halide in r²SCAN is typically 25 to 35% too narrow, by our tests."], "caution": "Some of these results are doubtful; see the notes after them.", "values": {"filled_shells": {"Al 3p": {"electrons_per_atom": 0.5, "centre_eV": -2.83, "lower_mark_eV": -3.2, "upper_mark_eV": -1.8}, "F 2p": {"electrons_per_atom": 5.7, "centre_eV": -1.53, "lower_mark_eV": -3.2, "upper_mark_eV": -0.3}}, "shares_within_0.3_eV_of_the_valence_band_top_percent": {"F 2p": 99, "the rest": 1}, "shares_within_0.3_eV_of_the_conduction_band_bottom_percent": {"Sr 4d": 4, "F 2p": 2, "Al 3p": 2, "the rest": 93}, "shares_of_the_highest_filled_state_percent": {"F 2p": 99}, "shares_of_the_lowest_empty_state_percent": {"Sr 4d": 3, "Al 3p": 1, "the rest": 96}}, "structure": {"cell": {"a": 5.032, "b": 10.172, "c": 8.38, "beta": 90.72}, "sites": [["Li", "4e", 0.2418, 0.0743, 0.1646], ["Sr", "4e", 0.1752, 0.6802, 0.0254], ["Al", "4e", 0.2668, 0.0986, 0.761], ["F", "4e", 0.0338, 0.5155, 0.8177], ["F", "4e", 0.0967, 0.2426, 0.2292], ["F", "4e", 0.1332, 0.1061, 0.9564], ["F", "4e", 0.3626, 0.1115, 0.5545], ["F", "4e", 0.3979, 0.5664, 0.2824], ["F", "4e", 0.4251, 0.6645, 0.6765]], "relaxed_in": "r²SCAN", "starting_structure": "a calculated one from the Materials Project"}, "ground_state": {"method": "r²SCAN", "program": "our DFT code", "energy_above_hull_meV_per_atom": 10, "magnetic_order": "none"}, "notes_on_the_results": {"notes": ["The rest of the states lies in shells that aren't named, such as most elements' outer s, or in no orbital, as between the atoms. At the conduction-band bottom it is so large that the named shells are a poor description. Most metals' empty p shells aren't projected on, so their neighbours' counts and shares take in part of that weight.", "The remaining notes are on the crystal's structure and ground state.", "The crystal lies 10 meV per atom above another structure of this formula, one from the Materials Project in space group P-31c."]}, "run_times": {"this_property": ["Our DFT code, r²SCAN single point with density of states, 2 runs (36 atoms, 45 k-points, 462-point k-mesh for the density of states): 69 to 90 s each on 16 vCPUs (AMD EPYC).", "Of these, the runs added for the analysis of the shells (methods run: r²SCAN) used 18 vCPU-minutes.", "Of these, the runs added for the analysis of the band edges (methods run: r²SCAN) used 24 vCPU-minutes.", "A calculation may also rest on runs that weren't added for it."]}}